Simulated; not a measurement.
{"material": "amorphous SiO₂/largely crystalline HfO₂ with an oxide layer of Po, at 3.6×10¹⁴ cations/cm²", "family": "thinner and thicker dipole layers between amorphous silica and largely crystalline hafnia", "design": {"dopant": "Po", "codopant": null, "share": 50, "cations": 4}, "added_cations_1e14_per_cm2": {"Po": 3.63}, "method": "Learned potentials made this structure. NEP89 quenched the two films, and PET-MAD relaxed them, and then, with every mass set to 25 u, melted the middle of the stack at 5000 K, held it at 3200 K for 4.5 ps, cooled it to 1400 K in 9 ps and then to 100 K, and relaxed it. r²SCAN at 500 eV (PAW, Γ point, dipole correction) then relaxed it for up to 12 steps, towards 0.12 eV/Å. Atoms tagged 0 stayed where the potentials put them, and those tagged 2 moved as one body. The undoped stacks' and crystalline oxides' values were calculated beforehand in the DFT code, with the same PAW files. A threshold shift is the vacuum step of a blank, which is the same stack with a layer of HfO₂, less this stack's. The blank's layer has as many cations as this one. What HSE06 adds to the blank is taken from a blank with eight. No cell was tested for whether bonds still join the silica to the hafnia.", "check_against_measurements": "At this dose the method failed its check. With La, Al and Y, mean shifts from the blank were 0.165 V off, where predicting no shift gives 0.166, though the three came out in the measured order. From the stack with no layer, which wasn't the check's zero, they were 0.05 V off. The measured values were interpolated or scaled from other doses, and the other elements and quantities are unchecked at this one. No measured shift was compared for Po.", "limits": "There is no silicon channel, gate metal or fixed charge, and the layer was put at the interface by hand. The potentials have no explicit long-range electrostatics. PET-MAD's energies favour large dipoles more than r²SCAN's do, so it probably exaggerates differences between layers. The slab's free faces can set its gap. The melt's height is fixed by an assumed volume for each oxide, which the added thickness mostly repeats.", "note": "This is one small glass. Its step scatters from glass to glass by 0.6 to 1.2 V, depending on the layer, so only the mean of many is a prediction. A state's shares are as the DFT code divides it among the atoms, and another division would give other shares.", "zero_of_the_shifts": "The blank only adds HfO₂ to HfO₂, which should shift nothing, yet its vacuum step lies 0.21 ± 0.05 V from that of the stack with no layer, for an unknown cause. So the zero of these shifts is unsure by about that much, and those from the blank were mostly more negative than the measured ones.", "threshold_shift_of_all_cells_V": {"mean": -0.795, "standard_error": 0.072, "cells": 125, "mean_from_the_stack_with_no_layer": -0.567}, "r2SCAN": {"vacuum_step_hafnia_less_silica_eV": -1.604, "slab_gap_eV": 2.772, "highest_filled_state_shares": {"O": 0.94, "Si": 0.03, "Hf": 0.03, "Po": 0.0}, "lowest_empty_state_shares": {"O": 0.47, "Si": 0.0, "Hf": 0.07, "Po": 0.46}, "threshold_shift_V": -0.064, "largest_force_left_eV_per_angstrom": 1.229, "dopants": {"Po": {"effective_coordination_number": 4.02, "oxygen_bond_angstrom": 2.113, "share_of_its_oxygens_on_Si": 0.0, "share_of_its_oxygens_on_Hf": 0.85}}, "Si_O_Si_bridges": 48, "oxygens_on_one_Si": 1, "O_O_bonds": 0}, "structure_from_the_learned_potentials": {"cell_angstrom": [10.5, 10.5, 28.0], "elements": "O O O Si O O Si O O Si Si Si O O Si Si O Si O Si O Si Si Si O O Si O Si O O O Si Si O O Si O O Si O O Si O O O O O O O O O O Si O Si Si O O Si O O O O O O O O Si O O O O O O O Hf Hf Hf Hf Hf Hf O Hf O Hf O O O O Hf O Hf O O O Hf O O Hf O O O O O O Hf Hf O O O O Hf Hf O O O O O O O O O O Hf O O O O O Hf Hf Hf Hf O Hf O Hf O O O O O Hf O Po Po O O O O O O Po Po O", "tags": "100100001000001110111101111100100010100001000010111100110001100001110101211222212111111212221122221122111111212121212111212221212211222212121221111111111111", "positions_angstrom": [[1.154, 10.138, 12.628], [1.394, 6.51, 7.394], [8.62, 4.161, 5.136], [0.553, 6.339, 10.821], [8.257, 10.079, 8.676], [5.277, 7.773, 5.608], [3.845, 8.242, 6.176], [9.301, 0.424, 6.575], [4.922, 8.334, 10.142], [4.896, 7.31, 8.887], [1.675, 0.043, 8.762], [8.517, 4.153, 8.264], [9.757, 8.275, 7.308], [2.667, 0.768, 7.725], [8.438, 9.932, 10.312], [7.028, 2.225, 11.028], [5.64, 2.171, 11.936], [6.628, 7.547, 6.462], [4.394, 5.89, 9.545], [2.497, 10.49, 11.84], [4.019, 2.121, 9.84], [7.547, 7.807, 12.017], [4.367, 3.67, 6.179], [4.633, 8.197, 11.745], [9.861, 9.672, 11.033], [10.004, 5.237, 11.445], [8.426, 4.956, 11.174], [0.771, 7.561, 11.82], [2.022, 5.938, 6.011], [6.277, 7.185, 8.029], [7.563, 8.585, 10.6], [3.202, 4.806, 6.045], [3.911, 0.792, 6.714], [8.727, 9.536, 7.226], [6.515, 2.608, 9.525], [3.847, 7.892, 7.78], [10.467, 8.858, 12.506], [3.892, 2.138, 5.756], [4.679, 3.568, 7.768], [0.535, 7.675, 8.114], [0.061, 2.708, 6.305], [7.948, 3.449, 11.649], [7.195, 4.681, 5.807], [7.486, 8.92, 6.394], [1.434, 8.998, 8.358], [0.747, 5.16, 5.294], [8.811, 8.32, 12.87], [3.81, 9.864, 5.934], [10.473, 6.96, 9.449], [7.768, 0.799, 10.977], [6.036, 8.134, 12.603], [3.056, 1.546, 12.217], [7.202, 4.192, 7.345], [10.064, 4.243, 5.956], [7.577, 6.159, 11.857], [3.534, 5.57, 10.908], [5.148, 2.332, 8.697], [7.341, 6.294, 5.746], [0.371, 0.977, 8.561], [4.109, 2.503, 11.399], [2.256, 0.034, 10.248], [2.702, 7.331, 5.422], [9.688, 4.899, 7.407], [8.979, 2.593, 8.381], [5.714, 4.137, 5.329], [3.868, 4.103, 11.546], [3.881, 6.76, 11.963], [8.205, 4.968, 9.589], [9.943, 1.676, 7.429], [5.056, 7.066, 17.365], [5.21, 1.019, 7.71], [3.728, 9.464, 12.189], [9.99, 0.856, 22.864], [8.719, 4.143, 17.026], [10.067, 9.722, 19.283], [1.24, 3.249, 20.848], [2.993, 4.666, 21.329], [1.24, 2.004, 22.436], [8.246, 7.248, 22.439], [9.846, 5.833, 17.64], [6.492, 4.668, 21.328], [8.126, 3.0, 18.703], [1.408, 2.22, 16.755], [8.474, 8.531, 18.813], [9.868, 1.923, 15.23], [1.138, 8.505, 18.629], [4.601, 9.945, 17.401], [8.252, 8.498, 20.856], [1.218, 4.893, 17.401], [1.242, 5.777, 21.048], [9.993, 9.913, 21.342], [1.244, 8.498, 20.855], [1.297, 3.289, 18.67], [5.162, 1.845, 16.86], [9.996, 8.545, 22.818], [2.992, 8.547, 22.812], [8.241, 2.002, 22.434], [2.99, 3.299, 22.804], [9.334, 6.011, 15.486], [3.174, 5.713, 17.261], [9.991, 3.298, 22.809], [4.741, 0.528, 21.045], [6.557, 9.095, 15.932], [6.516, 9.344, 19.081], [8.519, 9.871, 17.319], [1.149, 10.089, 17.216], [4.493, 8.492, 18.747], [0.786, 6.732, 15.014], [4.743, 5.781, 21.04], [10.072, 1.984, 18.621], [6.489, 3.298, 22.8], [3.028, 4.461, 19.212], [2.99, 9.915, 21.338], [2.916, 0.604, 17.263], [2.996, 6.104, 22.857], [6.558, 4.28, 19.175], [8.244, 0.525, 21.049], [9.923, 4.436, 19.218], [3.151, 0.986, 15.3], [7.916, 6.971, 17.602], [2.991, 0.858, 22.86], [6.444, 1.678, 19.013], [1.239, 0.526, 21.051], [4.739, 3.255, 20.845], [6.491, 9.916, 21.337], [0.532, 7.421, 16.895], [6.493, 6.105, 22.856], [3.031, 1.989, 18.696], [8.247, 3.249, 20.847], [8.244, 5.778, 21.045], [6.576, 0.296, 17.479], [4.835, 3.155, 18.669], [4.74, 2.004, 22.43], [4.744, 7.251, 22.435], [9.992, 6.103, 22.861], [9.993, 4.664, 21.333], [0.578, 4.397, 14.617], [1.243, 7.25, 22.44], [4.562, 4.356, 17.133], [6.494, 8.547, 22.809], [10.006, 7.194, 19.129], [4.742, 8.503, 20.853], [6.489, 0.858, 22.858], [9.92, 0.867, 17.002], [2.844, 7.262, 18.576], [6.605, 7.158, 16.002], [8.9, 3.915, 14.979], [6.608, 3.774, 14.966], [7.98, 1.722, 17.039], [1.955, 5.573, 10.572], [2.868, 9.703, 19.197], [3.423, 3.622, 14.727], [0.394, 8.355, 14.092], [1.628, 2.481, 14.671], [5.092, 2.423, 14.866], [2.681, 6.438, 15.504]]}, "structure_after_r2SCAN": {"cell_angstrom": [10.5, 10.5, 28.0], "elements": "O O O Si O O Si O O Si Si Si O O Si Si O Si O Si O Si Si Si O O Si O Si O O O Si Si O O Si O O Si O O Si O O O O O O O O O O Si O Si Si O O Si O O O O O O O O Si O O O O O O O Hf Hf Hf Hf Hf Hf O Hf O Hf O O O O Hf O Hf O O O Hf O O Hf O O O O O O Hf Hf O O O O Hf Hf O O O O O O O O O O Hf O O O O O Hf Hf Hf Hf O Hf O Hf O O O O O Hf O Po Po O O O O O O Po Po O", "tags": "100100001000001110111101111100100010100001000010111100110001100001110101211222212111111212221122221122111111212121212111212221212211222212121221111111111111", "positions_angstrom": [[1.196, 10.229, 12.461], [1.394, 6.51, 7.394], [8.62, 4.161, 5.136], [0.516, 6.52, 10.987], [8.257, 10.079, 8.676], [5.277, 7.773, 5.608], [3.845, 8.242, 6.176], [9.301, 0.424, 6.575], [4.919, 8.351, 10.13], [4.896, 7.31, 8.887], [1.675, 0.043, 8.762], [8.517, 4.153, 8.264], [9.757, 8.275, 7.308], [2.667, 0.768, 7.725], [8.288, 9.937, 10.296], [6.994, 2.258, 11.03], [5.651, 2.316, 11.958], [6.628, 7.547, 6.462], [4.328, 5.918, 9.576], [2.568, 10.569, 11.788], [4.035, 2.223, 9.864], [7.475, 7.709, 11.943], [4.367, 3.67, 6.179], [4.637, 8.253, 11.734], [9.706, 9.858, 11.078], [9.936, 5.394, 11.528], [8.411, 4.953, 11.169], [0.704, 7.735, 12.03], [2.022, 5.938, 6.011], [6.277, 7.185, 8.029], [7.533, 8.514, 10.532], [3.202, 4.806, 6.045], [3.911, 0.792, 6.714], [8.727, 9.536, 7.226], [6.525, 2.624, 9.508], [3.847, 7.892, 7.78], [10.365, 9.139, 12.44], [3.892, 2.138, 5.756], [4.679, 3.568, 7.768], [0.535, 7.675, 8.114], [0.061, 2.708, 6.305], [8.018, 3.418, 11.613], [7.195, 4.681, 5.807], [7.486, 8.92, 6.394], [1.434, 8.998, 8.358], [0.747, 5.16, 5.294], [8.814, 8.054, 12.714], [3.81, 9.864, 5.934], [10.53, 7.085, 9.545], [7.571, 0.752, 10.974], [6.032, 8.185, 12.588], [3.096, 1.589, 12.191], [7.202, 4.192, 7.345], [10.064, 4.243, 5.956], [7.374, 6.052, 11.805], [3.498, 5.64, 10.971], [5.148, 2.332, 8.697], [7.341, 6.294, 5.746], [0.371, 0.977, 8.561], [4.126, 2.577, 11.434], [2.367, 0.046, 10.189], [2.702, 7.331, 5.422], [9.688, 4.899, 7.407], [8.979, 2.593, 8.381], [5.714, 4.137, 5.329], [3.812, 4.175, 11.644], [3.918, 6.815, 12.01], [8.247, 4.987, 9.582], [9.943, 1.676, 7.429], [3.638, 8.237, 17.63], [5.21, 1.019, 7.71], [3.776, 9.527, 12.194], [8.538, 2.158, 22.998], [7.307, 5.393, 17.214], [8.612, 11.03, 19.404], [-0.212, 4.551, 20.983], [1.541, 5.969, 21.464], [-0.212, 3.306, 22.57], [6.794, 8.551, 22.574], [8.401, 7.135, 17.809], [5.04, 5.97, 21.463], [6.671, 4.254, 18.858], [-0.112, 3.494, 16.918], [7.017, 9.828, 18.942], [8.409, 3.16, 15.391], [-0.31, 9.79, 18.754], [3.126, 11.198, 17.496], [6.8, 9.8, 20.991], [-0.218, 6.172, 17.544], [-0.21, 7.079, 21.183], [8.541, 11.215, 21.476], [-0.208, 9.8, 20.99], [-0.172, 4.569, 18.8], [3.776, 3.105, 17.012], [8.544, 9.847, 22.953], [1.54, 9.849, 22.946], [6.79, 3.304, 22.568], [1.538, 4.601, 22.939], [7.897, 7.25, 15.678], [1.797, 6.953, 17.523], [8.539, 4.6, 22.944], [3.289, 1.83, 21.18], [5.077, 10.283, 16.107], [5.058, 10.633, 19.196], [7.069, 11.13, 17.418], [-0.297, 11.368, 17.329], [3.038, 9.782, 18.887], [-0.476, 7.774, 15.225], [3.291, 7.083, 21.175], [8.605, 3.278, 18.797], [5.037, 4.6, 22.934], [1.61, 5.732, 19.336], [1.538, 11.217, 21.473], [1.476, 1.879, 17.373], [1.544, 7.406, 22.992], [5.087, 5.542, 19.288], [6.792, 1.827, 21.184], [8.501, 5.734, 19.37], [1.71, 2.44, 15.466], [6.47, 8.23, 17.77], [1.539, 2.16, 22.995], [5.003, 2.92, 19.165], [-0.213, 1.828, 21.186], [3.287, 4.557, 20.98], [5.039, 11.218, 21.472], [-0.88, 8.669, 17.036], [5.041, 7.407, 22.991], [1.582, 3.257, 18.818], [6.795, 4.551, 20.982], [6.792, 7.08, 21.18], [5.122, 1.521, 17.54], [3.425, 4.326, 18.832], [3.288, 3.306, 22.564], [3.293, 8.553, 22.57], [8.54, 7.405, 22.996], [8.541, 5.966, 21.468], [-0.922, 5.589, 14.815], [-0.209, 8.552, 22.575], [3.086, 5.446, 17.162], [5.042, 9.849, 22.944], [8.555, 8.503, 19.279], [3.291, 9.805, 20.988], [5.037, 2.16, 22.993], [8.469, 2.153, 17.166], [1.391, 8.556, 18.76], [5.139, 8.337, 16.208], [7.398, 5.24, 15.185], [5.143, 5.578, 15.277], [6.524, 2.999, 17.182], [1.903, 5.712, 10.757], [1.413, 10.999, 19.331], [1.741, 5.096, 14.889], [-0.246, 9.355, 14.14], [0.128, 3.747, 14.818], [3.588, 4.245, 15.216], [1.386, 7.614, 15.759]]}, "run_times": ["melt and quench of 2 cells with the learned potential PET-MAD, 64 runs (156 atoms): 1,996 to 5,693 s each on 4 vCPUs (AMD EPYC, Intel Xeon).", "r²SCAN relaxation, 128 runs (156 atoms): 351 to 2,498 s each on 16 vCPUs (AMD EPYC, Intel Xeon).", "HSE06 single point, 4 runs (156 atoms): 860 to 1,402 s each on 16 vCPUs (AMD EPYC, Intel Xeon)."]}